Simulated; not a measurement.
{"formula": "Sc2S3", "space_group": "P-1", "property": "point defect", "of": {"defect": "interstitial Sc"}, "method": {"name": "r²SCAN supercell at one k-point, searched from several starting structures in PBEsol, corrected for its size, and set against HSE06's band edges", "program": "VASP 6.6.1, with our DFT code for the band edges and the permittivity, and pydefect 0.10.1 for the correction"}, "notes": ["Charges from +3 to +1 were calculated, in a supercell of 60 atoms whose images lie 11.1 Å apart. There, at one mean-value k-point, away from Γ, VASP relaxed ten defect structures with PBEsol, and then, with r²SCAN, the best at each charge that the defect held. A relaxation stops, often at its first step in the second functional, once it is predicted to gain under 4 meV more in the first or 8 meV in the second, and that gain is counted. One that runs out of steps may have up to 50 meV left. The size correction (after Kumagai and Oba) uses a static permittivity of 19 to 20 by axis.", "Where Sc has a partly filled d or f shell, its levels are less sure, since r²SCAN misplaces such a shell.", "Only its likeliest places were calculated, so a lower one may have been missed. Only the nearest neighbours are listed, so longer bonds may be left out.", "The remaining notes are on the crystal's structure and ground state.", "The gap in r²SCAN is typically 20 to 30% too narrow, by our tests."], "caution": "Some of these results are doubtful; see the notes after them.", "structure": {"cell": {"a": 6.41, "b": 6.409, "c": 12.266, "alpha": 79.98, "beta": 85.02, "gamma": 60.04}, "sites": [["Sc", "1a", 0, 0, 0], ["Sc", "1g", 0, 0.5, 0.5], ["Sc", "2i", 0.3324, 0.3327, 0], ["Sc", "2i", 0.3329, 0.8409, 0.4778], ["Sc", "2i", 0.3349, 0.7474, 0.7531], ["S", "2i", 0.0086, 0.7069, 0.8806], ["S", "2i", 0.0258, 0.1134, 0.6186], ["S", "2i", 0.3214, 0.4858, 0.6185], ["S", "2i", 0.3335, 0.0309, 0.8806], ["S", "2i", 0.343, 0.6171, 0.1213], ["S", "2i", 0.3467, 0.218, 0.3815]], "relaxed_in": "r²SCAN", "starting_structure": "a guess, made by putting other elements into another crystal's structure, and relaxing or resizing it with learned potentials"}, "values": {"host_band_gap_eV": 2.23, "stable_charges": [3, 2], "further_charges_may_be_stable": true, "transition_levels": [{"charges": "+3/+2", "above_valence_band_eV": null, "below_conduction_band_eV": null}], "formation_energy_with_fermi_level_at_valence_band_top_eV": {"+3": -4.65, "+2": null}, "formation_energy_with_fermi_level_in_mid_gap_eV": -1.3, "growth_for_these_energies": {"favours_the_defect": "most", "chemical_potentials_from_elements_at_0_K_eV": {"Sc": -2.86}, "in_equilibrium_with": ["solid Sc₃S₄ (structure by analogy)"]}, "opposite_growth": {"chemical_potentials_from_elements_at_0_K_eV": {"Sc": -5.46}, "in_equilibrium_with": ["elemental S"], "adds_to_formation_energy_eV": 2.6}}, "ground_state": {"method": "r²SCAN", "program": "our DFT code", "energy_above_hull_meV_per_atom": 12, "magnetic_order": "none"}, "notes_on_the_results": {"notes": ["Aligned by the mean electrostatic potential, HSE06's valence-band top lies 0.30 eV below r²SCAN's, and its conduction-band bottom 0.32 eV above r²SCAN's, whose gap is 1.61 eV with the supercell's settings. Unless it is said below, a deep level stays put while those edges move, so its depth changes by that edge's shift.", "The level (+3/+2) isn't settled: at a charge of +2, no state was found that holds its electron, but with a calculated band mass of 1.1 free-electron masses that would be bound too tightly for a hydrogen-like model. It isn't known whether the defect can turn negative.", "At a charge of +3, it has 6 S at 2.58 to 2.60 Å.", "From its element at 0 K, whatever else that would form, it costs 2.86 eV less.", "These further numbers aren't settled. By r²SCAN's own states, at +3, +2 and +1, (+2/+1) lies 0.17 eV inside the conduction band, and (+3/+2) lies 1.44 eV inside the conduction band. A carrier in a wide orbital is counted from its band edge there, and moves with it from r²SCAN to HSE06. The energy of so spread an electron depends on the cell. At its one k-point, the perfect crystal's lowest empty level lies 0.09 eV above the conduction-band bottom.", "Whether a charge more negative than +2 is stable isn't known, since that turns on an energy that this method can't give.", "These numbers aren't settled, and are only for information. With the Fermi level at the valence-band top, the formation energy came out at −2.66 eV or less at a charge of +2, −0.59 eV or less at +1 and 1.60 eV or less at 0. A bound isn't a run's energy, but that of the next charge with a weakly bound carrier added.", "With the Fermi level less than 1.55 eV above the valence-band top its energy is below zero, so it would form until it had pushed the Fermi level back.", "The remaining notes are on the crystal's structure and ground state.", "The crystal lies 12 meV per atom above another structure of this formula, one from the Materials Project in space group Fddd."], "on_the_method": {"known_error": "This sort of defect wasn't checked systematically, but donors' levels deeper than 0.1 eV were 0.4 eV from measured ones on average, and anion vacancies' 0.6 eV; formation energies were 0.5 eV off for Schottky and Frenkel pairs, nearly all in halides, and a like calculation of neutral oxygen vacancies was 0.8 eV off."}}, "run_times": {"this_property": ["Our DFT code, r²SCAN single point (20 atoms, 24 k-points): 12 s on 4 vCPUs (AMD EPYC).", "Our DFT code, HSE06 single point with band energies (20 atoms, 30 k-points, bands at 5 k-points): 3.9 min on 32 vCPUs (AMD EPYC).", "Our DFT code, r²SCAN single point with band energies (20 atoms, 60 k-points, bands at 4 k-points): 14 s on 16 vCPUs (AMD EPYC).", "Our DFT code, r²SCAN DFPT Γ-point phonons, permittivity and Born charges with their ground state (20 atoms, 40 k-points, further k-points of its own for the field's response): 1.8 min on 16 vCPUs (AMD EPYC).", "pydefect, finite-size charge corrections, 13 runs: 2 to 3 s each on 4 vCPUs (AMD EPYC), summing to 29 s.", "Its runs, timed or not, include those on the perfect crystal, and any on an element, but not those behind its hull of competing phases."]}}